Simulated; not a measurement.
{"fragment": "Ir(CH2CHCH2)3", "formula": "IrC9H15", "covered_by": "CH3C*, 8 in the cell, or 5.0 a nm²", "face": "Ir(111)", "about": "Part of a network of reactions for the thermal atomic layer deposition of Ir on itself. The slab was cut from the crystal at rev-vdW-DF2's lattice (a = 3.859 Å), and is 11.1 Å thick, with its lowest 67% of atoms held. In rev-vdW-DF2's tests of this slab with Cl, CO and an adatom, a finer k-mesh than the energies' moved an energy of adsorption by up to 0.02 eV (1.0%), a wider cell (where the site was the same) by 0.05 eV (2.3%), and more held layers by 0.06 eV (2.9%), where the percentages are of those energies' mean size.", "method": "Plane-wave PAW DFT in our DFT code. rev-vdW-DF2 made the structures and vibrations, from starts that learned potentials proposed, and r²SCAN+rVV10, optB88-vdW and RPBE are single points on those structures. optB88-vdW is close kin to rev-vdW-DF2, so their agreement shows little. RPBE has no dispersion, so it binds large fragments too weakly, to the slab and to each other. A star marks what is adsorbed. Energies are electronic, with no zero-point energy unless they say so. PET-MAD ran with D3 dispersion. The slab is Ir150, with its lowest 100 atoms held, in a cell of 1.61 nm² by 32.5 Å, with a dipole correction. Its k-mesh is 2×2 shifted for structures and 3×3 shifted for energies, which are extrapolated from a Gaussian smearing of 0.2 eV. Each energy had a search for lower electronic states. rev-vdW-DF2's also tested for a magnet, and the other methods have spin only where it found one. In a bond or a structure the slab's atoms are marked (s) and the layer's (l), and z is from the slab's highest atom under the layer alone. Atoms count as bonded within 1.22 times the sum of their covalent radii plus 0.1 Å, and hollows of different stacking aren't told apart. Wavenumbers are with the slab held still, so by the reduced mass the stretch of a bond to one of its atoms is too low, by up to about half where that atom is much the lighter. The layer is held still too, so the stretch of a heavy atom's bond to one of its light atoms can be several times too low. The layer's copies are spectators, and whatever the equation names is added to them. Every structure has that same count, which stay whole on the slab but are arranged anew, and its energy is taken against the layer alone, as its own search arranged it, which needn't be the lowest way. What is added can squeeze the spectators into the rest of a small cell, which can cost more than on a wide face at this coverage. Only a metal atom that is added, bare or in a complex, may bond to spectators, and not if one of its ligands is their like. Any other bond to one counts as another species, and so as another step. Whether such a layer would form, or last at a process's temperature, isn't tested here.", "the_layer_alone_in_rev-vdW-DF2": {"copies_by_their_bonds": {"C to 3 Ir": 8}}, "known_errors": ["Against 9 binding energies of H, O and small molecules on Ru, Rh and Ir, derived from measurements, the mean absolute error was 0.33 eV (29% of the mean size) in rev-vdW-DF2, 0.49 (43%) in r²SCAN+rVV10, 0.33 (29%) in optB88-vdW and 0.29 (25%) in RPBE. In rev-vdW-DF2, all of them were too strong. RPBE's error is mostly that of NH₃ and two alkanes, which it binds too weakly or not at all. In rev-vdW-DF2, 7 differences between them of over 0.2 eV (0.61 on average) were 25% off, and 100% had the right sign. So rev-vdW-DF2 missed our pass mark (0.2 eV and 25%, with differences under 50% off and 85% right in sign). Trends between faces are barely tested. No measured case had a halogen, a precursor or a large ligand, or was on Mo or a compound.", "In all 26 whole reactions that were checked against tabulated enthalpies (of metal halides, carbonyls and RuO₄), all four methods put the way from the gaseous precursor to the film too far uphill, by a mean 1.6 to 1.9 eV a molecule (47% to 57% of the mean size). Their spread doesn't show this error, and how it's shared among the steps is unknown.", "That check is of clean faces. Among spectators only two values were checked, water's binding among O on Ru and CO's barrier to burning among O on Rh (with 0.44 of a layer, against the measured 0.5), and the mean absolute error was 0.18 eV (20% of the mean size) in rev-vdW-DF2, 0.33 (37%) in r²SCAN+rVV10, 0.18 (21%) in optB88-vdW and 0.27 (30%) in RPBE. These are too few for a pass.", "A lower arrangement may exist. A fragment that is no step's reactant has seldom had such a start.", "Of 161 random states and tops on covered faces, a search twice as long from another seed found one lower by over 0.1 eV for 29 (18%), by 1.12 eV at most, and only a higher one for 25. It found one for 1 of the 2 that had none.", "In 14 random cases with no spin in the narrower cells, VASP's r²SCAN+rVV10 gave the saddles' heights over their two ends within 0.008 eV of this program's on average (1.0% of their mean size), and 0.04 eV at worst."], "search": "The learned potential PET-MAD relaxed 56 starts, and then 32 changes to the lowest. The starts brought the free molecule down onto the layer or into a hole in it, or took its poses from the clean face, so a lower form may lie behind a barrier. Another learned potential relaxed the lowest again. DFT relaxed 5 of the proposed structures.", "reaction": "Ir(CH2CHCH2)3(g) → Ir(CH2CHCH2)3*", "its_energy_eV": {"covered": {"rev-vdW-DF2": -0.63, "r²SCAN+rVV10": -0.99, "optB88-vdW": -0.77, "RPBE": 1.52, "range": "2.51 eV, 257% of their mean size (0.36 eV without RPBE)", "signs": "differ, but only by RPBE's"}, "clean": {"rev-vdW-DF2": -1.47, "r²SCAN+rVV10": -1.8, "optB88-vdW": -1.54, "RPBE": 0.05}}, "rise_from_the_clean_face_eV": {"rev-vdW-DF2": 0.85, "r²SCAN+rVV10": 0.81, "optB88-vdW": 0.77, "RPBE": 1.46, "range": "0.69 eV, 71% of their mean size (0.08 eV without RPBE)", "signs": "agree"}, "in_rev-vdW-DF2": {"bonded": "C to 1 Ir (×2)", "bonded_on_the_clean_face": "C to 1 Ir (×2)", "bonds_to_the_slab_Å": {"C2–Ir(s)": [2.15], "C7–Ir(s)": [2.17]}, "own_bonds_Å": {"Ir1–C5": 2.12, "C2–C5": 1.48, "C5–H6": 1.16, "C5–C7": 1.49, "Ir1–C10": 2.1, "Ir1–C13": 2.11, "C10–C13": 1.45, "Ir1–C15": 2.21, "C13–C15": 1.41, "Ir1–C18": 2.17, "Ir1–C21": 2.13, "C18–C21": 1.43, "Ir1–C23": 2.23, "C21–C23": 1.42}, "bader_charge_e": -0.1, "bader_charges_e": {"Ir1": 0.58, "C2": -0.09, "C5": -0.13, "C7": -0.19, "C10": -0.08, "C13": -0.08, "C15": -0.12, "C18": -0.15, "C21": -0.07, "C23": -0.12}, "work_function_eV": {"the_layer_alone": 4.08, "with_it": 3.73}, "wavenumbers_cm-1": "30 34 62 71 83 95 111 151 157 179 212 224 310 342 355 388 399 416 444 462 488 561 573 603 701 725 754 760 790 798 859 873 899 901 920 922 923 953 961 976 981 996 1010 1014 1033 1073 1150 1157 1178 1198 1213 1233 1372 1374 1384 1408 1443 1446 1462 1463 2289 2897 2957 2972 2980 3003 3014 3020 3020 3052 3053 3068 3082 3099 3102", "to_the_nearest_spectators_Å": ["H14–H(l) 2.10", "H17–H(l) 2.12", "H14–H(l) 2.34"], "structure_Å": "Ir1 0.00 0.00 4.27; C2 -2.06 1.01 2.05; H3 -2.05 2.03 2.45; H4 -2.94 0.46 2.41; C5 -0.78 0.31 2.31; H6 -0.75 -0.75 1.85; C7 0.45 1.11 2.04; H8 0.35 2.16 2.35; H9 1.42 0.68 2.36; C10 -0.68 -1.73 5.25; H11 -1.76 -1.85 5.35; H12 -0.12 -1.91 6.17; C13 -0.07 -2.09 3.98; H14 -0.66 -2.44 3.13; C15 1.28 -1.74 3.82; H16 2.00 -1.83 4.64; H17 1.70 -1.80 2.80; C18 -0.69 1.92 5.01; H19 -1.76 2.12 5.06; H20 -0.10 2.71 4.52; C21 -0.08 1.15 6.06; H22 -0.71 0.71 6.84; C23 1.28 0.77 5.93; H24 2.00 1.43 5.46; H25 1.70 0.06 6.65; Ir(s) -2.19 1.16 -0.10; Ir(s) 0.62 1.16 -0.12; H(l) -2.68 -1.88 3.00; H(l) 3.69 -2.42 3.14; H(l) -0.56 -4.77 3.01"}, "notes": ["Ir(CH2CHCH2)3* is bound differently on the clean face (C to 1 Ir (×2)), so the two faces' values are of unlike states."], "run_times": ["a search for a fragment's layers with the learned potential PET-MAD (250 atoms): 7,870 s on 16 vCPUs (Intel Xeon).", "anneals by molecular dynamics, and relaxations with a learned potential, and not DFT (190 atoms): 175 s on one shared H100.", "relaxations with a learned potential, and not DFT, 2 runs (190 to 215 atoms): 2 s each on one shared H100.", "rev-vdW-DF2 relaxation of a slab in our DFT code, 9 runs (190 to 215 atoms): 207 to 2,411 s each on 16 vCPUs (AMD EPYC, Intel Xeon).", "a run of our DFT code that needed more memory, 2 runs (190 atoms): 395 to 397 s each on 16 vCPUs (AMD EPYC).", "rev-vdW-DF2 single point on a slab in our DFT code, with a search for lower electronic states, 3 runs (190 to 215 atoms): 1,128 to 2,728 s each on 32 vCPUs (AMD EPYC, Intel Xeon).", "a search for a fragment's poses with the learned potential PET-MAD (175 atoms): 2,022 s on 16 vCPUs (AMD EPYC).", "a search for a fragment's poses among spectators with the learned potential PET-MAD (215 atoms): 837 s on 16 vCPUs (Intel Xeon).", "r²SCAN+rVV10 single point on a slab in our DFT code, with a search for lower electronic states (190 atoms): 1,416 s on 16 vCPUs (Intel Xeon).", "optB88-vdW single point on a slab in our DFT code, with a search for lower electronic states (190 atoms): 1,475 s on 16 vCPUs (Intel Xeon).", "RPBE single point on a slab in our DFT code, with a search for lower electronic states (190 atoms): 174 s on 16 vCPUs (AMD EPYC).", "rev-vdW-DF2 single point on a slab in our DFT code, with a search for lower electronic states (190 atoms): 326 s on 16 vCPUs (Intel Xeon).", "rev-vdW-DF2 force constants of an adsorbate by finite differences in our DFT code, 5 runs (215 atoms): 1,775 to 6,590 s each on 16 vCPUs (AMD EPYC, Intel Xeon).", "r²SCAN+rVV10 single point on a slab in our DFT code, with a search for lower electronic states (215 atoms): 447 s on 32 vCPUs (AMD EPYC).", "optB88-vdW single point on a slab in our DFT code, with a search for lower electronic states (215 atoms): 865 s on 32 vCPUs (Intel Xeon).", "RPBE single point on a slab in our DFT code, with a search for lower electronic states (215 atoms): 645 s on 32 vCPUs (Intel Xeon)."]}